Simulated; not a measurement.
{"formula": "Sc4TaRu5", "space_group": "P4/mmm", "property": "optical response and colour of a metal", "method": {"name": "r²SCAN", "program": "dft", "known_error": "In our tests on 21 metals, its reflectance near 633 nm missed the measured one by 4 percentage points in the median, but by 19 to 28 in copper, TiN and AuAl₂, and in an earlier test by 38 in VN."}, "notes": ["The spectrum is that of independent particles, without local fields or spin–orbit coupling. The free electrons' damping isn't calculated, but taken as 0.1 eV. The transitions between bands are smeared by 0.1 eV, and their lifetimes, which would smooth peaks and dips, are left out.", "A reflectance is a flat surface's at normal incidence, and the colour is that of its mirror reflection in daylight. They and ε are means over polarisations. The film is free-standing and has that mean ε, and the sunlight is AM1.5G. The sphere is far smaller than the wavelength, and a value for a range is a mean over photon energy. The dip is the lowest clear local minimum from 390 to 750 nm, and its place is only rough.", "The lowest plasmon is taken as the first energy at which ε₁ rises through zero with an ε₂ under 2, or under 5 if that zero is sharp. The strongest peak of energy loss can lie far higher. Over 8 eV ε₁ often grazes zero, so the plasmon can be many eV wide, and another zero could have counted. Its energy hasn't been tested against measurement."], "structure": {"cell": {"a": 3.175, "c": 16.036}, "sites": [["Sc", "2g", 0, 0, 0.2025], ["Sc", "2g", 0, 0, 0.4005], ["Ta", "1a", 0, 0, 0], ["Ru", "1d", 0.5, 0.5, 0.5], ["Ru", "2h", 0.5, 0.5, 0.0934], ["Ru", "2h", 0.5, 0.5, 0.2979]], "relaxed_in": "r²SCAN", "starting_structure": "a calculated one from the Alexandria database"}, "values": {"unscreened_plasma_energy_of_free_electrons_eV": 5.75, "least_unscreened_plasma_energy_over_polarisations_eV": 4.87, "polarisation_of_plasmon_and_onset": "across c", "lowest_plasmon_eV": 11.68, "interband_onset_eV": null, "reflectance_percent": {"450 nm": 46, "550 nm": 45, "633 nm": 50, "650 nm": 51}, "permittivity_at_633_nm": {"ε1": 3.1, "ε2": 19}, "dip_in_reflectance": {"wavelength_nm": 510, "reflectance_percent": 44}, "interband_ε2": {"0.5 eV": 36, "0.75 eV": 18, "1 eV": 10, "1.25 eV": 9.9, "1.5 eV": 15, "2 eV": 17, "3 eV": 16, "5 eV": 14}, "colour_CIELAB": {"L*": 74, "a*": 4, "b*": 0, "C*": 4}, "sunlight_absorbed_by_an_opaque_piece_percent": 44, "daylight_through_a_10_nm_film_percent": 28, "width_of_hyperbolic_range_eV": 0.0, "absorption_of_a_small_sphere_in_water_um2_per_um3": {"400 to 700 nm": 12, "700 to 1350 nm": 7.6}, "mean_interband_ε2_from_800_to_2500_nm": 15}, "ground_state": {"method": "r²SCAN", "program": "dft", "energy_above_hull_meV_per_atom": 18, "magnetic_order": "none"}, "notes_on_the_results": {"notes": ["The free electrons' plasma energy is 5.75 eV (6.1 across c and 4.9 along c). The plasmon is given for light polarised across c, where the crystal conducts best. That polarisation's ε₁ first rises through zero at 1.42 eV, but with an ε₂ of 9.5 that is too damped to count as a plasmon. The lowest zero that is sharp, or has little loss, is the plasmon at 11.68 eV.", "Up to 8 eV, the mean ε₂ of the transitions between bands has local peaks of 20 at 1.8 eV and 23 at 4.1 eV. For light polarised across c, the ε₂ of the transitions between bands is already over 1 at 0.3 eV, the lowest energy that is looked at, so no onset is given. A clear window, in which it stays under 1 just above the plasmon, is looked for only where the plasmon lies under 5 eV.", "At 633 nm, by axis, ε is 5.2 + 18i across c and −1.2 + 20i along c. Depending on the polarisation, it reflects 48% across c and 55% along c, a contrast of 7 points.", "Between 0.5 and 5 eV, a small sphere of it in water absorbs with its most prominent peak at 1.36 eV, where its cross-section for each volume is 12 μm² per μm³ and ε is −2.8 + 9.5i for the polarisation that absorbs most. By 5 eV that cross-section has risen further, to 38. The sphere's plasmon needs ε₁ near −3.5 and a small ε₂.", "From 1.83 eV to 2.12 eV, ε₁ is negative for one polarisation and positive for another, and that is the widest of several such stretches. But to count as hyperbolic it has to be larger in size than ε₂ in both, and no such range is 0.05 eV wide. Within that stretch it comes nearest at 2.00 eV, where ε is 5.2 + 17i across c and −1.1 + 19i along c."]}, "run_times": {"this_property": ["r²SCAN single point with independent-particle optics (10 atoms, 392 k-points, 169 bands, k·p interpolation between the k-points): 2.4 min on 4 vCPUs (AMD EPYC)."]}}